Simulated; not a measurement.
{"formula": "BaCeBeSe4", "space_group": "P2_1/m", "property": "band gap", "method": {"name": "HSE06, without phonons or spin–orbit coupling", "program": "dft", "known_error": "In our tests HSE06 left no gap in two magnets that are measured to have one of about 1 eV or more."}, "notes": ["The calculation keeps the crystal's symmetry, so it could miss a gap that needs orbitals or charges to order, or atoms to pair.", "The remaining notes are on the crystal's structure and ground state.", "r²SCAN leaves the 4f electron of trivalent Ce at the Fermi level, which can make an insulator a metal. A partly filled 4f shell has several states in r²SCAN, and a calculation can end in one that is up to 0.1 eV per atom above the lowest.", "r²SCAN+rVV10 can give a metal moments that are too large, or that the real one lacks, and can choose the wrong order."], "structure": {"cell": {"a": 6.997, "b": 6.077, "c": 8.894, "beta": 107}, "sites": [["Ba", "2e", 0.2274, 0.25, 0.4335], ["Ce", "2e", 0.2461, 0.25, 0.9437], ["Be", "2e", 0.743, 0.25, 0.8175], ["Se", "2e", 0.922, 0.25, 0.649], ["Se", "2e", 0.9022, 0.25, 0.0723], ["Se", "4f", 0.4954, 0.504, 0.7657]], "relaxed_in": "r²SCAN+rVV10", "starting_structure": "a calculated one from the Alexandria database"}, "values": {"band_gap_eV": 0.0}, "ground_state": {"method": "r²SCAN+rVV10", "program": "dft", "energy_above_hull_meV_per_atom": 19, "band_gap_eV": 0.0, "magnetic_order": "ferromagnetic"}, "notes_on_the_results": {"notes": ["Neither spin has a gap at the Fermi level in HSE06."]}, "run_times": {"this_property": ["HSE06 single point with band energies (14 atoms, 48 k-points, bands at 7 k-points, spin-polarised): 13 min on 16 vCPUs (AMD EPYC).", "HSE06 single point with band energies (14 atoms, 48 k-points, bands at 7 k-points, spin-polarised): 94 min on 32 vCPUs (Intel Xeon).", "PBEsol+U single point, 2 runs (14 atoms, 8 k-points, spin-polarised): 18 to 61 s each on 4 vCPUs (Intel Xeon).", "PBEsol+U search for the lowest filling of the orbitals (14 atoms, 8 k-points, spin-polarised, light settings): 50 s on 4 vCPUs (Intel Xeon).", "Together these used 54 vCPU-hours."]}}